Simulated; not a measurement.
{"formula": "Hf2N2Se", "space_group": "P6_3/mmc", "property": "point defect", "of": {"defect": "F on Se's site"}, "method": {"name": "HSE06 supercell at one k-point, with the atoms held where r²SCAN left them after a search in PBEsol, and corrected for its size", "program": "VASP 6.6.1, with our DFT code for the band gap and the permittivities, and pydefect 0.10.1 for the correction"}, "notes": ["Charges from +1 to −1 were calculated, in a supercell of 70 atoms whose images lie 9.6 Å apart. There, at one mean-value k-point, away from Γ, VASP relaxed eleven defect structures with PBEsol, and then, with r²SCAN, the best at each charge that the defect held. A relaxation stops, often at its first step in the second functional, once it is predicted to gain under 4 meV more in the first or 8 meV in the second, and that gain is counted. One that runs out of steps may have up to 50 meV left. The size correction (after Kumagai and Oba) uses a static permittivity of 18 to 28 by axis.", "Only the nearest neighbours are listed, so longer bonds may be left out.", "A shallow level's depth isn't the hybrid's own, since the model takes its mass and permittivity from the study in r²SCAN."], "caution": "Some of these results are doubtful; see the notes after them.", "structure": {"cell": {"a": 3.616, "c": 13.185}, "sites": [["Hf", "4f", "1/3", "2/3", 0.0981], ["N", "4f", "1/3", "2/3", 0.5659], ["Se", "2b", 0, 0, 0.25]], "relaxed_in": "r²SCAN", "starting_structure": "a calculated one from the Open Quantum Materials Database"}, "values": {"host_band_gap_eV": 1.47, "stable_charges": [1, 0], "transition_levels": [{"charges": "+1/0", "above_valence_band_eV": 1.46, "below_conduction_band_eV": 0.01, "kind": "shallow donor"}]}, "ground_state": {"method": "r²SCAN", "program": "our DFT code", "energy_above_hull_meV_per_atom": 0, "magnetic_order": "none"}, "notes_on_the_results": {"notes": ["VASP then ran HSE06 on two of the defect's structures and on the perfect cell, with the atoms held. Those are the states that were stable in r²SCAN or might become so, and the hybrid hasn't tested any other charge. The valence-band top is the perfect cell's highest level, moved by r²SCAN's step from its k-point to the true top, and the gap of 1.5 eV is HSE06's by our DFT code. These values leave out spin–orbit coupling, which narrows the ground state's gap by 0.04 eV.", "As the Fermi level rises through the gap, the defect's charge goes from +1 to 0. (+1/0) is shallow: no deeper state of its electron was found, and a hydrogen-like model with a calculated band mass of 0.43 free-electron masses binds it by roughly 0.014 eV. No negative state was found to be stable in the gap.", "Counting from the valence-band top, the study from r²SCAN's energies, in the same gap, has (+1/0) shallow, about 0.014 eV from the conduction-band bottom by a hydrogen-like model.", "At a charge of +1, it has 3 Hf at 2.37 Å and 3 N at 2.66 Å, where Se had 6 Hf at 2.89 Å and 6 N at 3.20 Å (of which 3 Hf are now 3.64 Å away and 3 N are now 3.81 Å away), and lies 0.8 Å off the site.", "In HSE06 some of the charge is in a band at a charge of 0, so that state is left out.", "At a charge of −1 the extra electrons spread widely from each of the search's usual starting structures that settled in PBEsol, whose conduction band lies too low. So four distorted starting structures were relaxed again at a k-point where that band lies 0.94 eV higher. None gave a settled structure with those electrons localised in the gap. A DX centre isn't ruled out.", "These further numbers aren't settled. A state at a charge of 0 isn't counted, since some of the charge is in a band. If it is counted, then by HSE06's own states, at +1 and 0, (+1/0) lies 0.32 eV inside the conduction band. The energy of so spread an electron depends on the cell. At its one k-point, the perfect crystal's lowest empty level lies 0.60 eV above the conduction-band bottom, and the electron gains up to 0.13 eV by exchange with itself.", "The remaining notes are on the crystal's structure and ground state.", "An estimate puts this formula's other structure higher. It rests on a stored DFT result in VASP's r²SCAN+rVV10, shifted by a fit to the scale of our DFT code's r²SCAN. Only the shift depends on a structure that a learned potential relaxed.", "At its size, the gap in r²SCAN is typically 20 to 40% too narrow, by our tests, and can be under half the real one."], "on_the_method": {"known_error": "Twenty donors' levels were 0.13 eV from measured ones on average, but the eight deeper than 0.1 eV were 0.3 off and the worst 1.2."}}, "run_times": {"this_property": ["Our DFT code, r²SCAN single point (10 atoms, 98 k-points): 5 s on 4 vCPUs (AMD EPYC).", "Our DFT code, HSE06 single point with band energies (10 atoms, 128 k-points, bands at 1 k-point): 47 s on 16 vCPUs (AMD EPYC).", "Our DFT code, r²SCAN single point with band energies (10 atoms, 192 k-points, bands at 4 k-points): 5 s on 4 vCPUs (AMD EPYC).", "Our DFT code, r²SCAN DFPT Γ-point phonons, permittivity and Born charges with their ground state (10 atoms, 128 k-points, further k-points of its own for the field's response): 25 s on 16 vCPUs (AMD EPYC).", "pydefect, finite-size charge corrections, 10 runs: 2 to 3 s each on 4 vCPUs, summing to 27 s.", "Its runs, timed or not, include those on the perfect crystal, and the semilocal search for the defect's structures."]}}